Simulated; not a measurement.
{"formula": "MgZn4Se5", "space_group": "P3m1", "property": "spontaneous polarisation and its reversal", "method": {"name": "r²SCAN, by the Berry phase along a path from a relaxed non-polar structure, at 0 K", "program": "The DFT code, with our own scripts for that structure, the path, the branch and the barrier", "known_error": "In our tests on 22 ferroelectric phases, the polarisation at 0 K was typically 28% from the one measured at finite temperature and usually too high, by half or more in all five with barriers under 5 meV per atom. At worst it was 6.6 times the measured one in SrBi₂Ta₂O₉ and 3.5 times in Sn₂P₂S₆, or 1.9 and 2.3 times other published values, which we took up only after seeing those misses. No measurement tests the barrier or the field."}, "notes": ["The polarisation is the change from the reference, a non-polar structure halfway to the reversed crystal, on the one branch that the Berry phase follows over 6 points of a path from there to the crystal, which are interpolated and not relaxed. It is the charge that this route carries, and one that moves other atoms, or turns whole molecules, can give another size or the opposite sign.", "The reference was relaxed with its symmetry held, and is given with its own axes, origin and order of sites.", "The shifts of the crystal's sites run from the reference to the crystal, and are measured from the mean of the Se atoms.", "The ideal field comes from the path's steepest slope of the energy against the polarisation, with the whole crystal turning over at once. Real crystals switch at far lower fields, by moving the walls between domains, if they don't break down first.", "The search went on to far references, which take a large shear, or a shift of over 1.2 Å for some atom or 0.56 Å as a root mean square.", "Of three far references that were found, DFT was given only the one that a learned potential, PET-OMat, chose after relaxing each itself. No value here is the potential's.", "The remaining notes are on the crystal's structure and ground state.", "The gap in r²SCAN is typically 20 to 30% too narrow, by our tests."], "caution": "Some of these results are doubtful; see the notes after them.", "structure": {"cell": {"a": 4.038, "c": 33.209}, "sites": [["Mg", "1a", 0, 0, 0], ["Mg", "1a", 0, 0, 0.2048], ["Zn", "1a", 0, 0, 0.4056], ["Zn", "1a", 0, 0, 0.6024], ["Zn", "1a", 0, 0, 0.7991], ["Zn", "1b", "1/3", "2/3", 0.1023], ["Zn", "1b", "1/3", "2/3", 0.3072], ["Zn", "1b", "1/3", "2/3", 0.504], ["Zn", "1b", "1/3", "2/3", 0.7008], ["Zn", "1b", "1/3", "2/3", 0.8974], ["Se", "1a", 0, 0, 0.1271], ["Se", "1a", 0, 0, 0.3315], ["Se", "1a", 0, 0, 0.5283], ["Se", "1a", 0, 0, 0.7251], ["Se", "1a", 0, 0, 0.9222], ["Se", "1b", "1/3", "2/3", 0.0285], ["Se", "1b", "1/3", "2/3", 0.2334], ["Se", "1b", "1/3", "2/3", 0.4299], ["Se", "1b", "1/3", "2/3", 0.6267], ["Se", "1b", "1/3", "2/3", 0.8234]], "relaxed_in": "r²SCAN", "starting_structure": "a calculated one from the Alexandria database"}, "values": {"spontaneous_polarisation_μC_per_cm2": 56.8, "switching_barrier_upper_bound_meV_per_atom": 194, "polar_well_depth_upper_bound_meV_per_atom": 139, "ideal_switching_field_upper_bound_MV_per_cm": 62.3, "its_components_along_the_axes_μC_per_cm2": {"c": -56.8}, "quanta_between_branches_μC_per_cm2": {"c": 113}, "shifts_along_the_polarisation_Å": {"Mg1": 0.28, "Mg2": 1.4, "Zn1": 1.41, "Zn2": 0.84, "Zn3": 0.26, "Zn4": 0.84, "Zn5": -0.02, "Zn6": 0.13, "Zn7": 1.55, "Zn8": 1.7, "Se1": 0.02, "Se2": -0.16, "Se3": -0.06, "Se4": 0.12, "Se5": 0.21, "Se6": -0.03, "Se7": -0.19, "Se8": -0.03, "Se9": 0.03, "Se10": 0.09}, "reference_band_gap_eV": 1.72, "reference_energy_above_the_crystal_meV_per_atom": 139, "reference_structure": {"space_group": "P-6m2", "cell": {"a": 4.118, "c": 33.533}, "sites": [["Mg", "2g", 0, 0, 0.3807], ["Zn", "1a", 0, 0, 0], ["Zn", "1d", "1/3", "2/3", 0.5], ["Zn", "2g", 0, 0, 0.1795], ["Zn", "2h", "1/3", "2/3", 0.1198], ["Zn", "2h", "1/3", "2/3", 0.3211], ["Se", "1b", 0, 0, 0.5], ["Se", "1c", "1/3", "2/3", 0], ["Se", "2g", 0, 0, 0.101], ["Se", "2g", 0, 0, 0.3008], ["Se", "2h", "1/3", "2/3", 0.1985], ["Se", "2h", "1/3", "2/3", 0.4001]]}}, "ground_state": {"method": "r²SCAN", "program": "dft", "energy_above_hull_meV_per_atom": 14, "magnetic_order": "none"}, "notes_on_the_results": {"notes": ["The path has a hump, 52% of the way from the crystal to the reference. It may be far smaller or absent on a better path, and another route could be easier. Without the hump, the barrier would be the reference's own height.", "The path has a gap at every point that was calculated.", "A far one, in space group P4/mmm, lies 250 meV per atom above the crystal. It gives no polarisation, since it has no gap, or one under 0.15 eV, in r²SCAN (whose gaps are usually too narrow)."]}, "run_times": {"this_property": ["r²SCAN relaxation, 4 runs (20 atoms): from 15 s (98 k-points, 5 steps) to 65 s (36 k-points, 12 steps) on 16 vCPUs (AMD EPYC), summing to 2.3 min.", "r²SCAN single point with band energies (20 atoms, 36 k-points, bands at 32 k-points): 23 s on 16 vCPUs (AMD EPYC).", "r²SCAN single point with band energies, 2 runs (20 atoms, 36 k-points): 21 s (bands at 3 k-points) and 52 s (bands at 14 k-points) on 4 vCPUs (AMD EPYC).", "r²SCAN single point with Berry-phase polarisation, 6 runs (20 atoms, 72 k-points): 2.6 to 5.0 min each on 4 vCPUs (AMD EPYC), summing to 22 min.", "The learned potential PET-OMat, screening of polarisation-switching paths (20 atoms, 3 paths): 22 s on 4 vCPUs (Intel Xeon).", "r²SCAN single point (20 atoms, 242 k-points): 18 s on 16 vCPUs (AMD EPYC).", "Together these used 2.4 vCPU-hours."]}}